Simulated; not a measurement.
{"formula": "In2Te2Se", "space_group": "Cc", "property": "orbital make-up of the electronic states", "method": {"name": "r²SCAN+rVV10, with Löwdin's projections of the states", "program": "our DFT code", "known_error": "In our tests on 61 crystals, our DFT code and VASP agreed within 0.05 eV on a centre and 1 point on a share nine times in ten, but another choice of orbitals often changes a share by 10 to 60% of itself, and typically moves a centre by 0.1 eV, or by 0.3 for an early metal's d and 0.7 for a metal's p."}, "notes": ["Our DFT code projects the states on free atoms' orbitals, made orthogonal by Löwdin's method, and our own script averages over energy, so counts and shares are approximate.", "A shell's centre is the mean energy of the middle 80% of its filled states, over all its element's atoms, and its marks are the means around their 10% and 90% points. Its count includes its share of the bonds, so a formally empty shell has one too.", "Energies are from the valence-band top, and states are counted down to −17 eV. A shell may have gaps between its marks, so its centre is a mean and needn't be a level. Weight in a distant band can pull a mark far out, and the centre too.", "The shares of the highest filled and the lowest empty state are means over any states that are degenerate with them. Those within 0.3 eV can differ, since a flatter band nearby can outweigh that state.", "The rest of the states lies in shells that aren't named, such as most elements' outer s, or in no orbital, as between the atoms.", "These states are calculated without spin–orbit coupling, which would split In 5p, Se 4p and Te 5p.", "The remaining notes are on the crystal's structure and ground state.", "The gap in r²SCAN+rVV10 is typically 20 to 30% too narrow, by our tests.", "With spin–orbit coupling a gap in r²SCAN+rVV10 is usually too narrow, so it needn't be nearer the real one than the gap without."], "structure": {"cell": {"a": 7.439, "b": 12.844, "c": 7.532, "beta": 109.35}, "sites": [["In", "4a", 0, 0.0892, 0], ["In", "4a", 0.046, 0.2574, 0.5088], ["Te", "4a", 0.1492, 0.2769, 0.903], ["Te", "4a", 0.1943, 0.076, 0.3936], ["Se", "4a", 0.1397, 0.4187, 0.3634]], "relaxed_in": "r²SCAN+rVV10", "starting_structure": "a calculated one, made by putting other elements into a structure from the Materials Project or the Crystallography Open Database and relaxing it with the learned potential PET-OMat"}, "values": {"filled_shells": {"In 5s": {"electrons_per_atom": 1.1, "centre_eV": -5.86, "lower_mark_eV": -11.6, "upper_mark_eV": -3.8}, "In 5p": {"electrons_per_atom": 1.7, "centre_eV": null, "lower_mark_eV": null, "upper_mark_eV": -1.3}, "Te 5s": {"electrons_per_atom": 1.7, "centre_eV": -10.81, "lower_mark_eV": -11.7, "upper_mark_eV": -6.8}, "Te 5p": {"electrons_per_atom": 4.3, "centre_eV": -2.33, "lower_mark_eV": -5.2, "upper_mark_eV": -0.8}, "Se 4p": {"electrons_per_atom": 4.6, "centre_eV": -1.82, "lower_mark_eV": -4.5, "upper_mark_eV": -0.4}}, "shares_within_0.3_eV_of_the_valence_band_top_percent": {"Se 4p": 57, "Te 5p": 37, "In 5p": 3, "Te 5s": 1, "the rest": 2}, "shares_within_0.3_eV_of_the_conduction_band_bottom_percent": {"In 5s": 42, "Te 5p": 28, "Se 4p": 14, "Te 5s": 7, "In 5p": 3, "the rest": 6}, "shares_of_the_highest_filled_state_percent": {"Te 5p": 49, "Se 4p": 48, "In 5p": 1, "Te 5s": 1, "the rest": 2}, "shares_of_the_lowest_empty_state_percent": {"In 5s": 46, "Te 5p": 26, "Se 4p": 12, "Te 5s": 10, "the rest": 5}}, "ground_state": {"method": "r²SCAN+rVV10", "program": "our DFT code", "energy_above_hull_meV_per_atom": 7, "magnetic_order": "none"}, "notes_on_the_results": {"notes": ["Part of In 5p lies far down, among the s bands, which pull its lower mark down to −11.5 eV, and can pull its centre too, which comes out at −4.40 eV, so neither is given as a value."]}, "run_times": {"this_property": ["Our DFT code, r²SCAN+rVV10 single point with density of states (10 atoms, 4×4×4 k-mesh, 648-point k-mesh for the density of states): 1.7 min on 16 vCPUs (AMD EPYC)."]}}